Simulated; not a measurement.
{"formula": "AgP3S6", "space_group": "P2/c", "property": "infrared spectrum", "method": {"name": "r²SCAN+rVV10, from the harmonic vibrations at Γ and the Born charges, with the response to a field in r²SCAN", "program": "dft", "known_error": "In our tests of r²SCAN on 200 measured infrared and Raman lines of 41 crystals, half of the frequencies were within 1.6% and nine in ten within 7%, soft ones worst, but no intensity was compared with a measurement."}, "notes": ["By symmetry, the optical modes are 14Ag + 16Bg, seen in Raman spectra alone; and 13Au + 14Bu, seen in infrared spectra alone.", "Only a few kinds of bond are examined in naming a mode's motion, so it may also stretch others.", "The lines are at their harmonic, transverse frequencies, and a negative one is imaginary. Stability away from Γ wasn't calculated. Intensities are areas, averaged over directions and for a mole of the formula as it's written. A relative one has the largest as 100, and is null where symmetry forbids the line. Brackets give the direction of the field that is absorbed. Only the main shares of the kinetic energy are given.", "The remaining notes are on the crystal's structure and ground state.", "r²SCAN+rVV10 puts Cu's and Ag's filled d levels too high, so such a compound's gap is typically 0.6 to 1.1 eV too narrow, and can close."], "caution": "Some of these results are doubtful; see the notes after them.", "values": {"infrared_active_lines": 27, "strongest_line_cm-1": null, "as_calculated_for_the_unstable_structure": {"strongest_line_cm-1": null, "its_intensity_km_per_mol": null, "total_intensity_km_per_mol": 4816, "highest_polar_longitudinal_frequency_cm-1": 658, "lines": [{"frequency_cm-1": -88, "symmetry": "Bg", "relative_intensity": null, "raman_active": true, "kinetic_energy": "S 53%, P 46%", "motion": "bends P₃S₆ groups"}, {"frequency_cm-1": -55, "symmetry": "Bu (⊥ b)", "relative_intensity": 100, "raman_active": false, "kinetic_energy": "P 61%, S 36%", "motion": "bends P₃S₆ groups"}, {"frequency_cm-1": -21, "symmetry": "Bu (⊥ b)", "relative_intensity": 4, "raman_active": false, "kinetic_energy": "Ag 71%, S 22%"}, {"frequency_cm-1": -14, "symmetry": "Bg", "relative_intensity": null, "raman_active": true, "kinetic_energy": "Ag 56%, S 31%"}, {"frequency_cm-1": 35, "symmetry": "Bg", "relative_intensity": null, "raman_active": true, "kinetic_energy": "S 39%, Ag 35%, P 26%", "motion": "shifts P₃S₆ groups"}, {"frequency_cm-1": 44, "symmetry": "Bu (⊥ b)", "relative_intensity": 10, "raman_active": false, "kinetic_energy": "Ag 46%, S 39%, P 15%"}, {"frequency_cm-1": 50, "symmetry": "Bg", "relative_intensity": null, "raman_active": true, "kinetic_energy": "Ag 50%, S 30%, P 19%"}, {"frequency_cm-1": 63, "symmetry": "Ag", "relative_intensity": null, "raman_active": true, "kinetic_energy": "Ag 89%"}, {"frequency_cm-1": 67, "symmetry": "Bg", "relative_intensity": null, "raman_active": true, "kinetic_energy": "S 51%, Ag 33%, P 16%"}, {"frequency_cm-1": 86, "symmetry": "Au (∥ b)", "relative_intensity": 2, "raman_active": false, "kinetic_energy": "Ag 64%, S 27%"}, {"frequency_cm-1": 87, "symmetry": "Ag", "relative_intensity": null, "raman_active": true, "kinetic_energy": "S 70%, P 30%", "motion": "shifts P₃S₆ groups"}, {"frequency_cm-1": 93, "symmetry": "Bu (⊥ b)", "relative_intensity": 1, "raman_active": false, "kinetic_energy": "S 90%", "motion": "bends P₃S₆ groups"}, {"frequency_cm-1": 104, "symmetry": "Bg", "relative_intensity": null, "raman_active": true, "kinetic_energy": "S 74%, P 24%"}, {"frequency_cm-1": 116, "symmetry": "Ag", "relative_intensity": null, "raman_active": true, "kinetic_energy": "S 85%", "motion": "bends P₃S₆ groups"}, {"frequency_cm-1": 119, "symmetry": "Au (∥ b)", "relative_intensity": 0, "raman_active": false, "kinetic_energy": "S 90%", "motion": "bends P₃S₆ groups"}, {"frequency_cm-1": 124, "symmetry": "Bu (⊥ b)", "relative_intensity": 0, "raman_active": false, "kinetic_energy": "S 94%", "motion": "turns P₃S₆ groups"}, {"frequency_cm-1": 125, "symmetry": "Bg", "relative_intensity": null, "raman_active": true, "kinetic_energy": "S 78%", "motion": "turns P₃S₆ groups"}, {"frequency_cm-1": 135, "symmetry": "Ag", "relative_intensity": null, "raman_active": true, "kinetic_energy": "S 86%", "motion": "bends P₃S₆ groups"}, {"frequency_cm-1": 142, "symmetry": "Au (∥ b)", "relative_intensity": 0, "raman_active": false, "kinetic_energy": "S 91%", "motion": "bends P₃S₆ groups"}, {"frequency_cm-1": 142, "symmetry": "Bu (⊥ b)", "relative_intensity": 1, "raman_active": false, "kinetic_energy": "S 72%, Ag 17%"}, {"frequency_cm-1": 146, "symmetry": "Bg", "relative_intensity": null, "raman_active": true, "kinetic_energy": "S 89%", "motion": "bends P₃S₆ groups"}, {"frequency_cm-1": 169, "symmetry": "Au (∥ b)", "relative_intensity": 1, "raman_active": false, "kinetic_energy": "S 95%", "motion": "bends P₃S₆ groups"}, {"frequency_cm-1": 170, "symmetry": "Ag", "relative_intensity": null, "raman_active": true, "kinetic_energy": "S 97%", "motion": "bends P₃S₆ groups"}, {"frequency_cm-1": 197, "symmetry": "Au (∥ b)", "relative_intensity": 1, "raman_active": false, "kinetic_energy": "S 86%", "motion": "bends P₃S₆ groups"}, {"frequency_cm-1": 200, "symmetry": "Ag", "relative_intensity": null, "raman_active": true, "kinetic_energy": "S 85%", "motion": "bends P₃S₆ groups"}, {"frequency_cm-1": 200, "symmetry": "Bg", "relative_intensity": null, "raman_active": true, "kinetic_energy": "S 64%, P 33%", "motion": "bends P₃S₆ groups"}, {"frequency_cm-1": 203, "symmetry": "Bu (⊥ b)", "relative_intensity": 7, "raman_active": false, "kinetic_energy": "P 51%, S 49%", "motion": "bends P₃S₆ groups"}, {"frequency_cm-1": 207, "symmetry": "Bg", "relative_intensity": null, "raman_active": true, "kinetic_energy": "S 58%, P 42%", "motion": "bends P₃S₆ groups"}, {"frequency_cm-1": 213, "symmetry": "Bu (⊥ b)", "relative_intensity": 10, "raman_active": false, "kinetic_energy": "S 69%, P 29%", "motion": "bends P₃S₆ groups"}, {"frequency_cm-1": 226, "symmetry": "Au (∥ b)", "relative_intensity": 3, "raman_active": false, "kinetic_energy": "S 93%", "motion": "bends P₃S₆ groups"}, {"frequency_cm-1": 229, "symmetry": "Ag", "relative_intensity": null, "raman_active": true, "kinetic_energy": "S 84%", "motion": "bends P₃S₆ groups"}, {"frequency_cm-1": 233, "symmetry": "Au (∥ b)", "relative_intensity": 2, "raman_active": false, "kinetic_energy": "S 64%, P 36%", "motion": "bends P₃S₆ groups"}, {"frequency_cm-1": 235, "symmetry": "Ag", "relative_intensity": null, "raman_active": true, "kinetic_energy": "S 75%, P 25%", "motion": "bends P₃S₆ groups"}, {"frequency_cm-1": 240, "symmetry": "Bu (⊥ b)", "relative_intensity": 2, "raman_active": false, "kinetic_energy": "S 68%, P 31%", "motion": "bends P₃S₆ groups"}, {"frequency_cm-1": 244, "symmetry": "Bg", "relative_intensity": null, "raman_active": true, "kinetic_energy": "S 71%, P 29%", "motion": "bends P₃S₆ groups"}, {"frequency_cm-1": 263, "symmetry": "Ag", "relative_intensity": null, "raman_active": true, "kinetic_energy": "S 76%, P 24%", "motion": "bends P₃S₆ groups"}, {"frequency_cm-1": 265, "symmetry": "Au (∥ b)", "relative_intensity": 0, "raman_active": false, "kinetic_energy": "S 78%, P 22%", "motion": "bends P₃S₆ groups"}, {"frequency_cm-1": 267, "symmetry": "Bu (⊥ b)", "relative_intensity": 8, "raman_active": false, "kinetic_energy": "S 59%, P 40%", "motion": "bends P₃S₆ groups"}, {"frequency_cm-1": 275, "symmetry": "Bg", "relative_intensity": null, "raman_active": true, "kinetic_energy": "S 57%, P 42%", "motion": "bends P₃S₆ groups"}, {"frequency_cm-1": 350, "symmetry": "Bg", "relative_intensity": null, "raman_active": true, "kinetic_energy": "S 59%, P 41%", "motion": "stretches P–S antisymmetrically"}, {"frequency_cm-1": 357, "symmetry": "Ag", "relative_intensity": null, "raman_active": true, "kinetic_energy": "S 66%, P 34%"}, {"frequency_cm-1": 358, "symmetry": "Au (∥ b)", "relative_intensity": 3, "raman_active": false, "kinetic_energy": "S 71%, P 29%"}, {"frequency_cm-1": 358, "symmetry": "Bu (⊥ b)", "relative_intensity": 22, "raman_active": false, "kinetic_energy": "S 63%, P 37%", "motion": "stretches P–S antisymmetrically"}, {"frequency_cm-1": 381, "symmetry": "Ag", "relative_intensity": null, "raman_active": true, "kinetic_energy": "S 65%, P 35%", "motion": "stretches P–S"}, {"frequency_cm-1": 389, "symmetry": "Au (∥ b)", "relative_intensity": 21, "raman_active": false, "kinetic_energy": "S 56%, P 44%", "motion": "stretches P–S"}, {"frequency_cm-1": 431, "symmetry": "Bg", "relative_intensity": null, "raman_active": true, "kinetic_energy": "S 65%, P 35%", "motion": "stretches P–S"}, {"frequency_cm-1": 437, "symmetry": "Bu (⊥ b)", "relative_intensity": 3, "raman_active": false, "kinetic_energy": "S 60%, P 40%", "motion": "stretches P–S"}, {"frequency_cm-1": 502, "symmetry": "Ag", "relative_intensity": null, "raman_active": true, "kinetic_energy": "P 70%, S 30%", "motion": "stretches P–S"}, {"frequency_cm-1": 502, "symmetry": "Au (∥ b)", "relative_intensity": 0, "raman_active": false, "kinetic_energy": "P 72%, S 28%", "motion": "stretches P–S"}, {"frequency_cm-1": 524, "symmetry": "Bu (⊥ b)", "relative_intensity": 80, "raman_active": false, "kinetic_energy": "P 57%, S 43%", "motion": "stretches P–S"}, {"frequency_cm-1": 524, "symmetry": "Bg", "relative_intensity": null, "raman_active": true, "kinetic_energy": "P 58%, S 42%", "motion": "stretches P–S"}, {"frequency_cm-1": 565, "symmetry": "Ag", "relative_intensity": null, "raman_active": true, "kinetic_energy": "P 65%, S 35%", "motion": "stretches P–S"}, {"frequency_cm-1": 566, "symmetry": "Au (∥ b)", "relative_intensity": 12, "raman_active": false, "kinetic_energy": "P 64%, S 36%", "motion": "stretches P–S"}, {"frequency_cm-1": 602, "symmetry": "Bg", "relative_intensity": null, "raman_active": true, "kinetic_energy": "P 61%, S 39%", "motion": "stretches P–S antisymmetrically"}, {"frequency_cm-1": 609, "symmetry": "Bu (⊥ b)", "relative_intensity": 5, "raman_active": false, "kinetic_energy": "P 60%, S 40%", "motion": "stretches P–S antisymmetrically"}, {"frequency_cm-1": 633, "symmetry": "Au (∥ b)", "relative_intensity": 65, "raman_active": false, "kinetic_energy": "P 63%, S 37%", "motion": "stretches P–S antisymmetrically"}, {"frequency_cm-1": 655, "symmetry": "Ag", "relative_intensity": null, "raman_active": true, "kinetic_energy": "P 62%, S 38%", "motion": "stretches P–S antisymmetrically"}]}}, "structure": {"cell": {"a": 6.692, "b": 11.42, "c": 5.857, "beta": 104.94}, "sites": [["Ag", "2e", 0, 0.0472, 0.25], ["P", "2e", 0, 0.3805, 0.25], ["P", "4g", 0.1715, 0.2434, 0.7979], ["S", "4g", 0.2248, 0.2543, 0.4593], ["S", "4g", 0.2437, 0.3915, -0.0103], ["S", "4g", 0.2934, 0.0968, 0.9528]], "relaxed_in": "r²SCAN+rVV10", "starting_structure": "a calculated one from the Open Quantum Materials Database"}, "ground_state": {"method": "r²SCAN+rVV10", "program": "dft", "energy_above_hull_meV_per_atom": 44, "magnetic_order": "none"}, "notes_on_the_results": {"notes": ["The mode at 55i cm⁻¹ would give the strongest line if its frequency were real. No line or strength counts as a value, since the structure is unstable.", "The Born charges, as means over directions and each element's atoms, are 1.18 for Ag, 2.62 for P and −1.50 for S. A line's dipole needn't follow from the mean Born charges, since their principal values run from 0.69 to 1.55 for Ag, from 0.16 to 5.26 for P and from −3.63 to −0.10 for S.", "An imaginary frequency means that in r²SCAN+rVV10 the crystal would distort along that vibration. Moving the atoms along the vibration at 88i cm⁻¹ would lower the space group to P-1."]}, "run_times": {"this_property": ["r²SCAN+rVV10 finite-difference Γ-point phonons with their ground state (20 atoms, 40 k-points): 1.8 min on 16 vCPUs (AMD EPYC).", "r²SCAN DFPT permittivity and Born charges with their ground state (20 atoms, 40 k-points, further k-points of its own for the field's response): 16 s on 16 vCPUs (AMD EPYC).", "Together these used 33 vCPU-minutes."]}}